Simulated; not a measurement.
{"title": "Selective deposition: binding and first reactions of aniline on bare NiAl(110)", "notation": "A star marks what is bound to the surface.", "series": [{"series": "Selective deposition: aniline on each surface", "what_changes": "the surface"}, {"series": "Selective deposition: each inhibitor on bare NiAl(110)", "what_changes": "the inhibitor"}], "method": {"slab": "The slab was cut from the bulk crystal, with 4 atomic layers. The lowest 2 are held at the bulk's places. For this record DFT relaxed all but the 32 held atoms of the slab's 64 (Al₃₂Ni₃₂), in a periodic cell of 11.43 by 9.90 Å at 125° (0.92 nm²) that is 27.5 Å high.", "dft": "Plane-wave PAW DFT, with a cutoff of 510 eV (around which the plane waves fade out), a 3×3 mesh of k-points centred on Γ, Gaussian smearing of 0.2 eV and a dipole correction. Each gas is one molecule in a box, at the same cutoff. Structures were converged on r²SCAN+rVV10's own forces, to 0.03 eV/Å unless a doubt says otherwise, by our optimiser, in which a learned potential only chooses the next point. Each energy is then a single point with a search for lower electronic states, magnetic ones included. The values in optB88-vdW, rev-vdW-DF2 and RPBE are such single points on r²SCAN+rVV10's structures, and not those methods' own minima or saddles. RPBE has no dispersion term, so can put a state that dispersion binds, as it does a large adsorbed molecule, far too high.", "search_for_poses": "Poses of the whole molecule were proposed by the learned potential PET-MAD-S 1.6.0 and another learned potential, from 240 starts and by brief heating. DFT relaxed 6 of the lowest. The bound state is the lowest that stayed whole, of those and of the reactions' own starts, and a lower one may exist.", "search_for_reactions": "The sorts of reaction were chosen by rule, from the molecule's groups and the face's sites. Each was searched with the potential PET-MAD (PET-MAD-S 1.6, learned from r²SCAN without spin), with D3(BJ) added, from many docked starts at a few sites of each kind and from the lowest poses, by climbing from half-made bonds and by driving them. DFT followed the likeliest paths of the likeliest sorts, going by their tops and by how firmly their products are held. A product is its own path's, and a lower one may lie at another site. A saddle has a negative curvature in DFT, and was followed down on both sides. No barrier was searched for between the gas, the bound state and a path's own start. A lower path, or another reaction altogether, may exist.", "warnings": "The optimiser's points go through the program's interface for dynamics, which can warn of a trajectory's energy whenever the search jumps to an unrelated structure. A real change of electronic state at a given structure shows against its single point, and is then listed as a doubt.", "states": "All of these are r²SCAN+rVV10's, unless a key names another method. An atom's number is its place in the cell, and a bonded neighbour is any atom within about 1.3 times the sum of the covalent radii, which at a saddle can be a mere contact. Energies count from the surface before the step, with any arriving gas far away. An imaginary wavenumber is from DFT's curvature along a direction that the optimiser's model gave, so its size is a lower limit. Where a molecule has no bound empty level, its LUMO is a state of its box. The dipole is the whole cell's, and is positive where its positive end is on top. Lists of vibrations hold the other atoms still, and so can give a smaller imaginary one. Positions are those of the molecule and the atoms that hold it, with the vacuum along +z."}, "known_errors": ["This method's transition states missed our check against measurements: r²SCAN+rVV10 put 18 of 19, mostly of small molecules on silicon and metals, lower against the gas than experiments do, and was off by 0.38 eV on average (76% of their mean size, or 3.7 decades in a rate at 250 °C), and rev-vdW-DF2 by 0.30 eV (59%). A second check judged r²SCAN+rVV10's mean errors by pass marks that we fixed beforehand. Its measurements are mostly of small molecules, and its desorptions mostly of weakly bound ones, near 200 K. The 55 free-energy barriers to desorption from metals were 22% off, mostly too high, which passes, but is no better than guessing one value for all (rev-vdW-DF2 was 30% off, mostly too low, and misses). Without Au and Ag r²SCAN+rVV10's error is 32%, which would miss. The 31 on bare oxides and graphite were 18% off, which passes (rev-vdW-DF2 was 29% off, and misses). The 20 prefactors of desorption were 1.5 decades off, mostly too high, which only just passes, but is no better than guessing one value for all. The 16 free-energy barriers to a first reaction on metals were 26% off, mostly too low, which misses (rev-vdW-DF2 was 26% off, mostly too low, and misses). The 14 free-energy barriers to a layer's decomposition on metals were 51% off, mostly too high, which misses, and is no better than guessing one value for all (rev-vdW-DF2 was 50% off, and misses). The worst was four times too high, in a perfect layer that left its fragments no free site, and 3 more layers gave no value. The 10 chances that a precursor reacts at a collision were 4.2 decades off, too high in 8, which misses, and is no better than guessing one value for all (rev-vdW-DF2 was 4.0 decades off, too high in 8, and misses). About half of those references are our estimates from the dose that saturates a face, whereas the calculation is for its best site. The 12 chances that H₂ or CH₄ reacts at a collision with a metal were 1.6 decades off, too high in 12, which passes (rev-vdW-DF2 was 1.0 decades off, too high in 10, and passes). The 43 full layers' densities were 27% off, which misses. On metals the outcome was right for 42 of 43 molecules that react on heating, and 18 of 27 that leave whole, which misses. Another 5 of its slowest cases hadn't ended. No rate was checked for a precursor of Mo, Ru or Hf, on a native oxide, or for any precursor on a layer.", "In r²SCAN+rVV10, 39 bound states moved by 0.02 eV on average (1% of the binding), and by 0.2 eV at most. The tops of 34 fastest reactions moved by 0.11 eV (11% of the barrier): four were lower by 0.1 to 0.5 eV, and three were higher, the worst by 0.8 and 1.2 eV. Once a slower reaction's top fell by 0.5 eV, which made it the fastest. Both searches share their potentials and their rules for sites, so they can miss the same path.", "Outside the rates, energies are electronic ones, extrapolated to no smearing, with no zero-point, thermal or entropy terms and no spin–orbit coupling. They hold for this slab and coverage, and the slab's size wasn't varied for this case.", "The face is one ideal slab, without steps, defects or impurities other than any that its description names, and it carries one such molecule in each cell.", "These are calculated steps on ideal slabs, and no forecast of whether or where a film grows, even where the methods agree. A rule that we built on such steps called 22 of 50 published cases of selective deposition rightly (44%), where always saying “no selectivity” gets 25."], "binding": {"value": {"quantity": "adsorption energy, which is negative where it binds. With its sign turned it's the barrier to desorption, if none lies in the way of adsorption", "eV": {"r²SCAN+rVV10": -1.09, "optB88-vdW": -1.07, "rev-vdW-DF2": -0.98, "RPBE": -0.01}, "agreement": "The slab's 3 methods with dispersion agree on the sign, and span 0.11 eV, or 10% of r²SCAN+rVV10's value."}, "relaxed_poses_above_the_lowest_in_r²SCAN+rVV10_eV": "0.00, 0.00, 0.00, 0.03, 0.35, 0.35. These are the relaxations' own energies, before any search for a lower magnetic state.", "held_by": "1 bond between its N and the face's Al", "shortest_distances_Å": {"its N to the face's Al": 2.16}, "its_most_stretched_bond": "N–C, by 3%", "states": {"the surface alone": {"bonded_neighbours_Å": {"Al64": "Ni56 2.48, Ni51 2.48, Ni49 2.48, Ni50 2.48, Ni35 2.56, Ni33 2.56, Al62 2.86, Al58 2.86, Al48 2.91, Al41 2.91"}, "bader_charges_e": {"Al64": 1.51}, "work_function_eV": 4.87, "dipole_e_Å": 0.08}, "the free molecule": {"bonded_neighbours_Å": {"N65": "H72 1.01, H73 1.01, C66 1.39", "H72": "N65 1.01"}, "bader_charges_e": {"N65": -1.15, "H72": 0.39}, "homo_lumo_gap_eV": {"r²SCAN+rVV10": 4.29}}, "the bound molecule": {"bonded_neighbours_Å": {"Al64": "N65 2.16, Ni51 2.51, Ni50 2.51, Ni56 2.51, Ni49 2.51, Ni33 2.66, Ni35 2.66, Al58 2.88, Al62 2.88, Al41 3.03, Al48 3.03", "N65": "H73 1.02, H72 1.02, C66 1.43, Al64 2.16", "H72": "N65 1.02"}, "bader_charges_e": {"Al64": 1.79, "N65": -1.28, "H72": 0.41, "sum over the atoms from the gas": -0.07}, "work_function_eV": 3.75, "dipole_e_Å": 0.65}}, "vibrations": {"method": "r²SCAN+rVV10, harmonic, with imaginary wavenumbers written as negative", "moving_atoms": "C6H7N", "zero_point_energy_less_the_reactants_eV": 0.06, "wavenumbers_per_cm": [3519, 3429, 3189, 3175, 3168, 3157, 3155, 1631, 1630, 1615, 1523, 1497, 1380, 1365, 1238, 1198, 1182, 1144, 1082, 1049, 1022, 1000, 997, 970, 898, 836, 812, 753, 710, 631, 591, 542, 516, 411, 353, 316, 170, 92, 74, 66, 37, 21]}, "positions_Å": "Al64 4.29 2.02 12.29; N65 4.32 1.99 14.45; C66 3.13 2.51 15.06; C67 3.03 3.87 15.33; C68 1.83 4.39 15.80; C69 0.73 3.56 15.98; C70 0.84 2.20 15.72; C71 2.04 1.67 15.26; H72 4.49 1.02 14.69; H73 5.14 2.54 14.70; H74 3.89 4.52 15.16; H75 1.75 5.45 16.00; H76 -0.21 3.98 16.32; H77 -0.02 1.55 15.85; H78 2.12 0.61 15.03"}, "reactions": [{"sort": "scission of its N–H bond", "equation": "aniline → NHPh* + H*, by N–H scission", "reacting_bonds": {"where_the_path's_search_began": "with the molecule's H brought to a Ni atom bonded to six Al and four Ni, and its N to an Al atom bonded to six Ni", "bonds_to_break": ["N65–H73"], "pairs_that_the_search_drew_together": ["H73–Ni53", "N65–Al59"]}, "outcome": "One saddle was found on the path.", "values": [{"quantity": "barrier, from the bound molecule to the highest saddle", "eV": {"r²SCAN+rVV10": 1.08, "optB88-vdW": 1.07, "rev-vdW-DF2": 1.03, "RPBE": 0.88}, "agreement": "The slab's 3 methods with dispersion span 0.05 eV, or 5% of r²SCAN+rVV10's value."}, {"quantity": "energy of the highest saddle, from the reactants apart", "eV": {"r²SCAN+rVV10": -0.02, "optB88-vdW": -0.01, "rev-vdW-DF2": 0.05, "RPBE": 0.87}, "agreement": "The slab's 3 methods with dispersion lie on both sides of zero, and span 0.07 eV."}, {"quantity": "reaction energy with all the products on the surface, from the reactants apart", "eV": {"r²SCAN+rVV10": -0.97, "optB88-vdW": -0.8, "rev-vdW-DF2": -0.75, "RPBE": 0.38}, "agreement": "The slab's 3 methods with dispersion agree on the sign, and span 0.22 eV, or 23% of r²SCAN+rVV10's value. RPBE, without dispersion, has the opposite sign to r²SCAN+rVV10."}], "states": [{"state": "the path's start", "is": "a minimum", "energy_eV": -1.05, "lengths_Å": {"N65–H73": 1.02, "H73–Ni53": 3.23, "N65–Al59": 2.15}, "bonded_neighbours_Å": {"Ni53": "Al45 2.37, Al43 2.37, Al60 2.47, Al58 2.48, Al61 2.48, Al59 2.51, Ni40 2.77", "Al59": "N65 2.15, Ni54 2.51, Ni56 2.51, Ni53 2.51, Ni51 2.51, Ni40 2.66, Ni38 2.66, Al61 2.88, Al57 2.89, Al46 3.03, Al43 3.03", "N65": "H73 1.02, H72 1.02, C66 1.44, Al59 2.15", "H73": "N65 1.02"}, "bader_charges_e": {"Ni53": -1.87, "Al59": 1.79, "N65": -1.28, "H73": 0.41, "sum over the atoms from the gas": -0.07}, "work_function_eV": 3.81, "dipole_e_Å": 0.62}, {"state": "the saddle", "is": "a saddle", "energy_eV": -0.02, "lengths_Å": {"N65–H73": 1.52, "H73–Ni53": 1.63, "N65–Al59": 1.94}, "imaginary_wavenumber_per_cm": 840, "bonded_neighbours_Å": {"Ni53": "H73 1.63, Al45 2.38, Al43 2.41, Al60 2.44, Al61 2.48, Al58 2.49, Al59 2.60, Ni37 2.77", "Al59": "N65 1.94, Ni54 2.48, Ni56 2.51, Ni51 2.56, Ni53 2.60, Ni38 2.66, Ni40 2.68, Al57 2.85, Al61 2.94, Al46 3.04, Al43 3.05", "N65": "H72 1.02, C66 1.40, Al59 1.94", "H73": "Ni53 1.63"}, "bader_charges_e": {"Ni53": -1.71, "Al59": 1.93, "N65": -1.35, "H73": 0.0, "sum over the atoms from the gas": -0.54}, "work_function_eV": 4.27, "dipole_e_Å": 0.38}, {"state": "the path's end", "is": "a minimum", "energy_eV": -0.97, "lengths_Å": {"N65–H73": 2.85, "H73–Ni53": 1.69, "N65–Al59": 1.92}, "bonded_neighbours_Å": {"Ni53": "H73 1.69, N65 2.12, Al45 2.46, Al60 2.48, Al43 2.51, Al61 2.54, Al58 2.55, Al59 2.58, Ni55 2.75", "Al59": "N65 1.92, Ni54 2.45, Ni56 2.49, Ni53 2.58, Ni40 2.59, Ni38 2.59, Ni51 2.63, Al57 2.86, Al43 2.97, Al46 2.98, Al61 2.99", "N65": "H72 1.02, C66 1.42, Al59 1.92, Ni53 2.12", "H73": "Ni55 1.66, Ni53 1.69, Al60 1.92"}, "bader_charges_e": {"Ni53": -0.98, "Al59": 1.91, "N65": -1.45, "H73": -0.47, "sum over the atoms from the gas": -1.18}, "work_function_eV": 4.23, "dipole_e_Å": 0.41, "other_bonds_since_the_reactants": "Ni53–N65, Ni55–H73 and Al60–H73 formed"}], "vibrations_at_its_top": {"method": "r²SCAN+rVV10, harmonic, with imaginary wavenumbers written as negative", "moving_atoms": "C6H7N", "zero_point_energy_less_the_reactants_eV": -0.18, "wavenumbers_per_cm": [3457, 3187, 3171, 3161, 3147, 3085, 1627, 1611, 1515, 1494, 1385, 1365, 1276, 1244, 1194, 1177, 1103, 1087, 1046, 1015, 995, 973, 922, 897, 853, 820, 765, 698, 639, 619, 591, 524, 503, 414, 262, 210, 151, 107, 42, 33, 16, -829]}, "positions_Å": {"the saddle": "Ni53 -2.80 4.01 11.96; Al59 -4.32 6.08 12.33; N65 -4.06 5.54 14.18; C66 -3.61 6.16 15.34; C67 -3.04 7.44 15.30; C68 -2.55 8.03 16.46; C69 -2.62 7.35 17.68; C70 -3.18 6.08 17.72; C71 -3.67 5.49 16.57; H72 -4.58 4.69 14.39; H73 -3.00 4.81 13.36; H74 -3.01 7.98 14.36; H75 -2.12 9.02 16.41; H76 -2.23 7.81 18.58; H77 -3.24 5.55 18.67; H78 -4.10 4.49 16.61", "the path's end": "Ni53 -2.76 4.05 12.11; Ni55 -0.01 4.05 11.98; Al59 -4.32 6.10 12.24; Al60 -1.41 1.96 12.11; N65 -3.70 5.05 13.72; C66 -2.79 5.36 14.76; C67 -2.34 6.67 14.96; C68 -1.36 6.94 15.91; C69 -0.84 5.93 16.70; C70 -1.32 4.63 16.54; C71 -2.28 4.35 15.58; H72 -4.37 4.35 14.05; H73 -1.32 3.70 12.93; H74 -2.79 7.48 14.39; H75 -1.01 7.96 16.03; H76 -0.08 6.14 17.43; H77 -0.93 3.83 17.16; H78 -2.62 3.33 15.43"}}, {"sort": "scission of one of its C–H bonds", "equation": "aniline → C₆H₆N* + H*, by C–H scission", "reacting_bonds": {"where_the_path's_search_began": "at a C bonded to two C and one H, with the molecule's H brought to an Al atom bonded to six Ni, and its C to an Al atom bonded to six Ni", "bonds_to_break": ["C67–H74"], "pairs_that_the_search_drew_together": ["H74–Al60", "C67–Al61"]}, "outcome": "One saddle was found on the path.", "values": [{"quantity": "barrier, from the bound molecule to the highest saddle", "eV": {"r²SCAN+rVV10": 1.17, "optB88-vdW": 1.37, "rev-vdW-DF2": 1.24, "RPBE": 1.35}, "agreement": "The slab's 3 methods with dispersion span 0.20 eV, or 17% of r²SCAN+rVV10's value."}, {"quantity": "energy of the highest saddle, from the reactants apart", "eV": {"r²SCAN+rVV10": 0.07, "optB88-vdW": 0.3, "rev-vdW-DF2": 0.26, "RPBE": 1.34}, "agreement": "The slab's 3 methods with dispersion agree on the sign, and span 0.23 eV, about a value near zero. RPBE, without dispersion, has the same sign as r²SCAN+rVV10."}, {"quantity": "reaction energy with all the products on the surface, from the reactants apart", "eV": {"r²SCAN+rVV10": -0.73, "optB88-vdW": -0.44, "rev-vdW-DF2": -0.46, "RPBE": 0.77}, "agreement": "The slab's 3 methods with dispersion agree on the sign, and span 0.29 eV, or 40% of r²SCAN+rVV10's value. RPBE, without dispersion, has the opposite sign to r²SCAN+rVV10."}], "states": [{"state": "the saddle", "is": "a saddle", "energy_eV": 0.07, "lengths_Å": {"C67–H74": 1.5, "H74–Al60": 3.42, "C67–Al61": 3.35}, "imaginary_wavenumber_per_cm": 910, "bonded_neighbours_Å": {"Al60": "Ni54 2.41, Ni52 2.48, Ni55 2.48, Ni39 2.49, Ni37 2.50, Ni53 2.53, Al62 2.83, Al45 2.84, Al44 2.87, Al58 2.94", "Al61": "Ni50 2.43, Ni55 2.48, Ni56 2.49, Ni40 2.50, Ni34 2.50, Ni53 2.53, Al63 2.82, Al45 2.84, Al48 2.89, Al59 2.94", "C67": "C66 1.40, C68 1.41, Ni53 2.03", "H74": "Ni53 1.57"}, "bader_charges_e": {"Al60": 1.56, "Al61": 1.53, "C67": -0.18, "H74": -0.12, "sum over the atoms from the gas": -0.47}, "work_function_eV": 3.59, "dipole_e_Å": 0.73, "other_bonds_since_the_reactants": "Ni53–C67, Ni53–H74 and Al59–N65 formed"}, {"state": "the path's end", "is": "a minimum", "energy_eV": -0.73, "lengths_Å": {"C67–H74": 2.7, "H74–Al60": 3.49, "C67–Al61": 2.32}, "bonded_neighbours_Å": {"Al60": "Ni54 2.41, Ni52 2.46, Ni37 2.50, Ni53 2.51, Ni39 2.52, Ni55 2.53, Al45 2.87, Al62 2.87, Al58 2.88, Al44 2.88", "Al61": "C67 2.32, Ni50 2.45, Ni53 2.45, Ni56 2.47, Ni40 2.53, Ni34 2.55, Ni55 2.59, Al63 2.87, Al59 2.89, Al45 2.91, Al48 2.94", "C67": "C66 1.41, C68 1.42, Ni53 2.03, Al61 2.32", "H74": "Ni51 1.67, Ni53 1.71, Al58 1.90"}, "bader_charges_e": {"Al60": 1.54, "Al61": 1.75, "C67": -0.45, "H74": -0.51, "sum over the atoms from the gas": -1.16}, "work_function_eV": 3.55, "dipole_e_Å": 0.76, "other_bonds_since_the_reactants": "Ni51–H74, Ni53–C67, Ni53–H74, Al58–H74 and Al59–N65 formed"}]}], "rates": {"about": "Rates are by transition-state theory, from each named method's energies on r²SCAN+rVV10's structures, with a value for each temperature. The spread is the range of the methods' logarithms. rev-vdW-DF2 and optB88-vdW are close kin, so their agreement shows little. Gases are ideal, with their translation, rigid rotation, symmetry number and spin. Calculated vibrations are r²SCAN+rVV10's harmonic ones, of the whole molecule and of the surface's light atoms that it engages. A small imaginary one counts as real, and any under 50 cm⁻¹ is raised to that. Estimated vibrations come from a rule of ours, which turns a gas's rigid motions into soft vibrations and is fitted to calculated ones, so their prefactors are only typical ones. On 919 calculated states, most of them outside that fit, it misses the free energy's thermal part by 12% on average (about 13-fold in a rate at 280 °C), and by far more with bulky ligands, so it's shifted to match a like calculated state where there is one. Every site is taken to cover 0.2 nm², to match the calculated one, to ignore its neighbours and to trap each molecule that strikes it while it's empty. Desorption follows from that by detailed balance. “At once” marks a constant over kT/h, about 10¹³ s⁻¹, where this theory fails and no spread is given. A reaction's rate is how fast an unreacted site is converted for good, if that were its only reaction. A product can fall back until its by-product leaves, or until a further step uses it up, which is assumed to take a second. Only the time that a site spends unreacted is counted, so a rate can exceed that step's. An H atom that splits off an arriving molecule on a metal is assumed not to return. The rate includes the wait for a molecule, so it can't exceed the collisions, and methods that all reach that limit may still differ on the barrier. Tunnelling, other conformers and a weakly bound molecule's free gliding are left out, so the spread isn't the whole error. These are single steps on an ideal face, and not rates of growth.", "celsius": [150, 250, 350, 450], "gas_pressure_Pa": 10, "log10_collisions_with_a_site_per_second": [4.4, 4.4, 4.3, 4.3], "the_whole_molecule": {"vibrations": "calculated", "entropy_of_adsorption_J_per_mol_K_at_250_C_and_1_bar": -178, "desorption": {"log10_prefactor_per_second_at_250_C": 17.5, "arrhenius_activation_energy_eV_at_250_C": {"r²SCAN+rVV10": 0.98, "rev-vdW-DF2": 0.86, "optB88-vdW": 0.95}, "log10_rate_constant_per_second": {"r²SCAN+rVV10": [5.8, 8.1, 9.6, 10.6], "rev-vdW-DF2": [7.2, 9.2, 10.5, 11.4], "optB88-vdW": [6.1, 8.3, 9.8, 10.8], "spread": [1.4, 1.1, 0.9, 0.8]}}, "log10_share_of_sites_taken_if_it_did_not_react": {"r²SCAN+rVV10": [-1.4, -3.7, -5.2, -6.3], "rev-vdW-DF2": [-2.8, -4.8, -6.1, -7.1], "optB88-vdW": [-1.7, -3.9, -5.4, -6.5], "spread": [1.4, 1.1, 0.9, 0.8]}}, "reactions": [{"equation": "aniline → NHPh* + H*, by N–H scission", "note": "By r²SCAN+rVV10 at 150 °C its H could return within a second, so its rate holds only if that H is carried off.", "vibrations": "calculated", "over_its_transition_state_from_the_bound_molecule": {"log10_prefactor_per_second_at_250_C": 13.1, "arrhenius_activation_energy_eV_at_250_C": {"r²SCAN+rVV10": 0.88, "rev-vdW-DF2": 0.84, "optB88-vdW": 0.87}, "log10_rate_constant_per_second": {"r²SCAN+rVV10": [2.6, 4.6, 5.9, 6.9], "rev-vdW-DF2": [3.1, 5.0, 6.3, 7.3], "optB88-vdW": [2.7, 4.7, 6.0, 7.0], "spread": [0.5, 0.4, 0.4, 0.4]}}, "log10_reverse_rate_constant_per_second": {"r²SCAN+rVV10": [2.6, 4.7, 6.1, 7.2], "rev-vdW-DF2": [4.5, 6.2, 7.4, 8.3], "optB88-vdW": [4.4, 6.2, 7.4, 8.3], "spread": [1.9, 1.5, 1.3, 1.1]}, "log10_chance_that_a_colliding_molecule_reacts_before_it_leaves": {"r²SCAN+rVV10": [-3.3, -3.5, -3.6, -3.7], "rev-vdW-DF2": [-4.0, -4.1, -4.2, -4.1], "optB88-vdW": [-3.4, -3.6, -3.7, -3.8], "spread": [0.7, 0.6, 0.6, 0.4]}, "log10_rate_per_site_per_second_if_it_were_the_only_reaction": {"r²SCAN+rVV10": [1.2, 0.9, 0.7, 0.6], "rev-vdW-DF2": [0.4, 0.2, 0.2, 0.2], "optB88-vdW": [1.0, 0.8, 0.6, 0.5], "spread": [0.8, 0.7, 0.5, 0.4]}}, {"equation": "aniline → C₆H₆N* + H*, by C–H scission", "note": "By r²SCAN+rVV10 at 150 °C its H could return within a second, so its rate holds only if that H is carried off.", "vibrations": "calculated and estimated", "over_its_transition_state_from_the_bound_molecule": {"log10_prefactor_per_second_at_250_C": 12.6, "log10_rate_constant_per_second": {"r²SCAN+rVV10": [0.6, 2.9, 4.5, 5.6], "rev-vdW-DF2": [-0.2, 2.2, 3.9, 5.1], "optB88-vdW": [-1.8, 0.9, 2.8, 4.2], "spread": [2.4, 2.0, 1.7, 1.4]}}, "log10_rate_per_site_per_second_if_it_were_the_only_reaction": {"r²SCAN+rVV10": [-0.8, -0.8, -0.8, -0.7], "rev-vdW-DF2": [-3.0, -2.6, -2.3, -2.0], "optB88-vdW": [-3.5, -3.0, -2.6, -2.3], "spread": [2.7, 2.2, 1.8, 1.6]}}]}, "run_times": ["placing of the adsorbate's starts, by geometry alone: 3 s on 4 vCPUs (AMD EPYC).", "relaxations with a learned potential, and not DFT, 2 runs (78 atoms): 1 to 28 s each on one shared H100.", "anneals by molecular dynamics, and relaxations with a learned potential, and not DFT, 3 runs (78 atoms): 38 to 68 s each on one shared H100.", "search for poses with the learned potential PET-MAD-S 1.6.0 and D3 (78 atoms): 824 s on 16 vCPUs (AMD EPYC).", "r²SCAN+rVV10 relaxation, with the learned potential PET-MAD choosing the steps, 9 runs (64 to 78 atoms): 59 to 288 s each on 16 vCPUs (AMD EPYC, Intel Xeon).", "r²SCAN+rVV10 single point, with a search for lower electronic states, 10 runs (64 to 78 atoms): 407 to 1,238 s each on 16 vCPUs (AMD EPYC, Intel Xeon).", "r²SCAN+rVV10 relaxation of a molecule in the DFT code, with the learned potential PET-MAD choosing the steps (14 atoms): 25 s on 8 vCPUs (AMD EPYC).", "r²SCAN+rVV10 single point of a molecule in the DFT code, with a search for lower electronic states (14 atoms): 47 s on 8 vCPUs (AMD EPYC).", "search for the step's paths with the learned potential PET-MAD and D3(BJ), 2 runs (78 atoms): 1,019 to 2,834 s each on 16 vCPUs (AMD EPYC).", "r²SCAN+rVV10 search for saddles and their ends in the DFT code, with the learned potential PET-MAD choosing the steps, 2 runs (78 atoms): 1,129 to 3,330 s each on 32 vCPUs (AMD EPYC, Intel Xeon).", "rev-vdW-DF2 single point of a molecule in the DFT code, with a search for lower electronic states (14 atoms): 17 s on 8 vCPUs (AMD EPYC).", "optB88-vdW single point of a molecule in the DFT code, with a search for lower electronic states (14 atoms): 16 s on 8 vCPUs (AMD EPYC).", "RPBE single point of a molecule in the DFT code, with a search for lower electronic states (14 atoms): 9 s on 8 vCPUs (AMD EPYC).", "rev-vdW-DF2 single point, with a search for lower electronic states, 2 runs (64 to 78 atoms): 165 to 198 s each on 16 vCPUs (AMD EPYC).", "optB88-vdW single point, with a search for lower electronic states, 2 runs (64 to 78 atoms): 169 to 195 s each on 16 vCPUs (AMD EPYC).", "RPBE single point, with a search for lower electronic states, 2 runs (64 to 78 atoms): 141 to 152 s each on 16 vCPUs (AMD EPYC).", "rev-vdW-DF2 single points on 3 structures in the DFT code, with a search for lower electronic states, 2 runs (78 atoms): 1,169 to 1,876 s each on 16 vCPUs (Intel Xeon).", "optB88-vdW single points on 3 structures in the DFT code, with a search for lower electronic states, 2 runs (78 atoms): 538 to 802 s each on 16 vCPUs (AMD EPYC, Intel Xeon).", "RPBE single points on 3 structures in the DFT code, with a search for lower electronic states, 2 runs (78 atoms): 683 to 740 s each on 16 vCPUs (Intel Xeon).", "r²SCAN+rVV10 force constants by finite differences in the DFT code, 4 runs (78 atoms): 2,100 to 9,642 s each on 16 vCPUs (AMD EPYC, Intel Xeon).", "r²SCAN+rVV10 force constants by finite differences in the DFT code (14 atoms): 442 s on 8 vCPUs (AMD EPYC)."]}